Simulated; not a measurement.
{"material": "amorphous SiO₂/largely crystalline HfO₂ with an oxide layer of 75% Sm and 25% Ga", "family": "dipole layers between amorphous silica and largely crystalline hafnia", "design": {"dopant": "Sm", "codopant": "Ga", "share": 25}, "added_cations_1e14_per_cm2": {"Ga": 1.81, "Sm": 5.44}, "method": "Learned potentials made this structure. NEP89 quenched the two films, and PET-MAD relaxed them, and then, with every mass set to 25 u, melted the middle of the stack at 5000 K, held it at 3200 K for 4.5 ps, cooled it to 1400 K in 9 ps and then to 100 K, and relaxed it. r²SCAN in our DFT code at 500 eV (PAW, Γ point, dipole correction) then relaxed it for up to 12 steps, towards 0.12 eV/Å. Atoms tagged 0 stayed where the potentials put them, and those tagged 2 moved as one body. The undoped stacks' and crystalline oxides' values were calculated beforehand in our DFT code, with the same PAW files. A threshold shift is the vacuum step of a blank, which is the same stack with a layer of HfO₂, less this stack's. The learned potential is poor for open 4f shells, so it melted Y in place of Sm, and only the DFT relaxation tells the two apart. There Sm is trivalent, with its 4f electrons held in the core, so their levels are left out of the gap.", "check_against_measurements": "This method missed its check: for six elements, differences between mean shifts were 0.32 V off, where 0.25 was allowed and predicting no change gives 0.44. That supports a large change's direction, and not its size. The other quantities are unchecked. No measured shift was compared for Ga. No measured shift was compared for Sm.", "limits": "There is no silicon channel, gate metal or fixed charge, and the layer was put at the interface by hand. The potentials have no explicit long-range electrostatics. PET-MAD's energies favour large dipoles more than r²SCAN's do, so it probably exaggerates differences between layers. The slab's free faces can set its gap. The melt's height is fixed by an assumed volume for each oxide, which the added thickness mostly repeats.", "note": "This is one small glass. Its step scatters from glass to glass by 0.6 to 1.2 V, depending on the layer, so only the mean of many is a prediction. A state's shares are as our DFT code divides it among the atoms, and another division would give other shares.", "caution": "Some of these results are doubtful; see the notes after them.", "zero_of_the_shifts": "The blank only adds HfO₂ to HfO₂, which should shift nothing, yet its vacuum step lies 0.26 ± 0.05 V from that of the stack with no layer, for an unknown cause. So the zero of these shifts is unsure by about that much, and those from the blank were mostly more negative than the measured ones.", "threshold_shift_of_all_cells_V": {"mean": -0.354, "standard_error": 0.072, "cells": 126, "mean_from_the_stack_with_no_layer": -0.102}, "r2SCAN": {"vacuum_step_hafnia_less_silica_eV": -0.857, "slab_gap_eV": 4.342, "highest_filled_state_shares": {"O": 0.95, "Si": 0.02, "Hf": 0.0, "Sm": 0.03, "Ga": 0.0}, "lowest_empty_state_shares": {"O": 0.56, "Si": 0.37, "Hf": 0.01, "Sm": 0.04, "Ga": 0.02}, "threshold_shift_V": -0.736, "largest_force_left_eV_per_angstrom": 0.134, "dopants": {"Ga": {"effective_coordination_number": 3.88, "oxygen_bond_angstrom": 1.841, "share_of_its_oxygens_on_Si": 0.5, "share_of_its_oxygens_on_Hf": 0.5}, "Sm": {"effective_coordination_number": 5.37, "oxygen_bond_angstrom": 2.337, "share_of_its_oxygens_on_Si": 0.52, "share_of_its_oxygens_on_Hf": 0.43}}, "Si_O_Si_bridges": 42, "oxygens_on_one_Si": 12, "O_O_bonds": 0}, "structure_from_the_learned_potentials": {"cell_angstrom": [10.5, 10.5, 29.0], "elements": "O O O Si O O Si O O Si Si Si O O Si Si O Si O Si O Si Si Si O O Si O Si O O O Si Si O O Si O O Si O O Si O O O O O O O O O O Si O Si Si O O Si O O O O O O O O Si O O O O O O O Hf Hf Hf Hf Hf Hf O Hf O Hf O O O O Hf O Hf O O O Hf O O Hf O O O O O O Hf Hf O O O O Hf Hf O O O O O O O O O O Hf O O O O O Hf Hf Hf Hf O Hf O Hf O O O O O Hf O Sm Sm Sm Sm Ga Sm O Sm O O O O O O O O Ga O O", "tags": "10010000100000111011110111110010001010000100001011110011000110000111010121122221211111121222112222112211111121212121211121222121221122221212122111111111111111111111", "positions_angstrom": [[4.647, 9.666, 18.294], [1.394, 6.51, 7.47], [8.62, 4.161, 5.212], [10.322, 7.015, 15.183], [8.257, 10.079, 8.752], [5.277, 7.773, 5.684], [3.845, 8.242, 6.252], [9.301, 0.424, 6.651], [3.813, 7.956, 10.152], [4.896, 7.31, 8.963], [1.675, 0.043, 8.838], [8.517, 4.153, 8.34], [9.757, 8.275, 7.384], [2.667, 0.768, 7.801], [8.56, 10.499, 10.365], [7.733, 3.029, 10.697], [7.545, 3.59, 12.192], [6.628, 7.547, 6.538], [4.718, 3.92, 11.645], [0.96, 9.824, 11.562], [4.111, 1.989, 10.015], [6.558, 10.39, 12.653], [4.367, 3.67, 6.255], [5.226, 7.42, 13.536], [9.954, 9.796, 10.845], [2.827, 5.882, 11.221], [2.286, 7.329, 10.611], [1.676, 8.345, 11.718], [2.022, 5.938, 6.087], [6.277, 7.185, 8.105], [7.336, 9.903, 11.299], [3.202, 4.806, 6.121], [3.911, 0.792, 6.79], [8.727, 9.536, 7.302], [6.469, 2.651, 9.68], [3.847, 7.892, 7.856], [2.969, 2.649, 14.066], [3.892, 2.138, 5.832], [4.679, 3.568, 7.844], [0.535, 7.675, 8.19], [0.061, 2.708, 6.381], [8.333, 4.405, 9.92], [7.195, 4.681, 5.883], [7.486, 8.92, 6.47], [1.434, 8.998, 8.434], [0.747, 5.16, 5.37], [5.535, 1.134, 12.198], [3.81, 9.864, 6.01], [4.992, 5.819, 9.689], [8.55, 1.594, 10.749], [6.014, 6.464, 14.626], [2.999, 0.035, 16.296], [7.202, 4.192, 7.421], [10.064, 4.243, 6.032], [7.52, 0.353, 13.896], [4.425, 5.479, 11.197], [5.148, 2.332, 8.773], [7.341, 6.294, 5.822], [0.371, 0.977, 8.637], [4.449, 2.264, 11.583], [1.921, 0.082, 10.442], [2.702, 7.331, 5.498], [9.688, 4.899, 7.483], [8.979, 2.593, 8.457], [5.714, 4.137, 5.405], [0.984, 8.162, 15.464], [9.996, 5.93, 16.356], [0.882, 7.054, 9.718], [9.943, 1.676, 7.505], [5.271, 6.464, 12.204], [5.21, 1.019, 7.786], [5.933, 8.934, 13.321], [9.875, 0.868, 23.788], [9.801, 9.684, 20.041], [9.846, 1.866, 19.772], [1.126, 3.261, 21.772], [2.878, 4.679, 22.253], [1.125, 2.016, 23.359], [8.131, 7.261, 23.363], [9.816, 5.727, 18.418], [6.378, 4.68, 22.252], [8.135, 3.004, 19.618], [4.585, 1.633, 17.907], [8.117, 8.29, 19.663], [2.911, 7.168, 19.894], [2.779, 0.321, 18.396], [4.772, 4.347, 17.907], [8.137, 8.51, 21.78], [9.384, 3.548, 14.843], [1.127, 5.789, 21.972], [9.878, 9.925, 22.266], [1.129, 8.51, 21.779], [1.095, 2.994, 19.541], [1.063, 4.266, 17.937], [9.881, 8.557, 23.742], [2.877, 8.559, 23.736], [8.127, 2.014, 23.358], [2.875, 3.311, 23.728], [6.4, 7.132, 20.04], [6.419, 5.719, 18.596], [9.876, 3.31, 23.733], [4.626, 0.54, 21.969], [8.101, 1.668, 17.921], [9.528, 0.192, 16.081], [9.814, 7.145, 19.913], [4.724, 6.83, 18.156], [4.64, 8.251, 19.697], [2.88, 5.78, 18.367], [4.629, 5.793, 21.964], [0.881, 10.398, 13.04], [6.374, 3.31, 23.723], [2.911, 4.415, 19.96], [2.875, 9.927, 22.262], [6.358, 0.381, 18.441], [2.882, 6.116, 23.781], [6.313, 4.405, 20.12], [8.129, 0.537, 21.973], [9.919, 4.391, 20.06], [2.869, 1.894, 19.766], [1.054, 9.58, 18.14], [2.876, 0.87, 23.784], [8.086, 4.401, 18.186], [1.124, 0.538, 21.974], [4.624, 3.267, 21.769], [6.376, 9.928, 22.261], [6.338, 1.911, 19.794], [6.378, 6.117, 23.78], [6.454, 9.671, 20.122], [8.132, 3.261, 21.771], [8.129, 5.79, 21.969], [9.852, 0.384, 18.302], [4.59, 3.033, 19.543], [4.625, 2.016, 23.353], [4.63, 7.263, 23.359], [9.877, 6.115, 23.785], [9.878, 4.676, 22.257], [1.069, 1.552, 17.976], [1.128, 7.262, 23.364], [6.283, 0.324, 16.278], [6.38, 8.559, 23.733], [2.809, 9.658, 20.11], [4.628, 8.515, 21.777], [6.374, 0.87, 23.782], [1.102, 8.251, 19.68], [8.038, 6.898, 18.096], [7.834, 9.291, 15.538], [8.007, 2.051, 15.577], [7.864, 4.87, 13.884], [4.741, 4.616, 15.562], [2.36, 6.942, 14.879], [0.86, 4.169, 15.56], [4.328, 2.325, 14.962], [1.076, 10.465, 15.138], [1.635, 2.135, 14.817], [1.12, 6.789, 18.264], [2.865, 5.828, 16.278], [8.026, 9.567, 18.014], [6.699, 3.756, 15.236], [3.163, 2.08, 12.567], [2.938, 4.257, 14.252], [8.929, 7.592, 14.643], [4.556, 0.932, 16.102], [0.779, 6.05, 14.22], [3.713, 7.704, 14.025]]}, "structure_after_r2SCAN": {"cell_angstrom": [10.5, 10.5, 29.0], "elements": "O O O Si O O Si O O Si Si Si O O Si Si O Si O Si O Si Si Si O O Si O Si O O O Si Si O O Si O O Si O O Si O O O O O O O O O O Si O Si Si O O Si O O O O O O O O Si O O O O O O O Hf Hf Hf Hf Hf Hf O Hf O Hf O O O O Hf O Hf O O O Hf O O Hf O O O O O O Hf Hf O O O O Hf Hf O O O O O O O O O O Hf O O O O O Hf Hf Hf Hf O Hf O Hf O O O O O Hf O Sm Sm Sm Sm Ga Sm O Sm O O O O O O O O Ga O O", "tags": "10010000100000111011110111110010001010000100001011110011000110000111010121122221211111121222112222112211111121212121211121222121221122221212122111111111111111111111", "positions_angstrom": [[3.92, 10.22, 17.902], [1.394, 6.51, 7.47], [8.62, 4.161, 5.212], [9.724, 7.36, 14.654], [8.257, 10.079, 8.752], [5.277, 7.773, 5.684], [3.845, 8.242, 6.252], [9.301, 0.424, 6.651], [3.783, 7.962, 10.154], [4.896, 7.31, 8.963], [1.675, 0.043, 8.838], [8.517, 4.153, 8.34], [9.757, 8.275, 7.384], [2.667, 0.768, 7.801], [8.471, 10.515, 10.339], [7.675, 3.016, 10.711], [7.363, 3.544, 12.182], [6.628, 7.547, 6.538], [4.568, 3.937, 11.58], [0.85, 9.829, 11.485], [3.96, 2.075, 9.858], [6.167, 10.44, 12.343], [4.367, 3.67, 6.255], [4.899, 7.638, 13.353], [9.839, 9.744, 10.796], [2.768, 5.916, 11.177], [2.238, 7.362, 10.59], [1.583, 8.353, 11.711], [2.022, 5.938, 6.087], [6.277, 7.185, 8.105], [7.088, 9.994, 11.071], [3.202, 4.806, 6.121], [3.911, 0.792, 6.79], [8.727, 9.536, 7.302], [6.441, 2.603, 9.682], [3.847, 7.892, 7.856], [2.409, 2.959, 13.631], [3.892, 2.138, 5.832], [4.679, 3.568, 7.844], [0.535, 7.675, 8.19], [0.061, 2.708, 6.381], [8.288, 4.386, 9.922], [7.195, 4.681, 5.883], [7.486, 8.92, 6.47], [1.434, 8.998, 8.434], [0.747, 5.16, 5.37], [5.174, 1.217, 12.032], [3.81, 9.864, 6.01], [5.021, 5.858, 9.738], [8.532, 1.599, 10.761], [5.748, 7.255, 14.683], [2.38, 0.466, 15.952], [7.202, 4.192, 7.421], [10.064, 4.243, 6.032], [7.049, 0.31, 13.632], [4.347, 5.491, 11.188], [5.148, 2.332, 8.773], [7.341, 6.294, 5.822], [0.371, 0.977, 8.637], [4.139, 2.343, 11.434], [1.895, 0.049, 10.428], [2.702, 7.331, 5.498], [9.688, 4.899, 7.483], [8.979, 2.593, 8.457], [5.714, 4.137, 5.405], [0.453, 8.411, 14.958], [9.241, 6.336, 15.834], [0.837, 7.061, 9.71], [9.943, 1.676, 7.505], [5.207, 6.331, 12.35], [5.21, 1.019, 7.786], [5.293, 9.095, 12.765], [9.117, 1.416, 23.306], [9.087, 10.214, 19.582], [9.108, 2.432, 19.319], [0.368, 3.809, 21.29], [2.12, 5.226, 21.772], [0.367, 2.563, 22.878], [7.373, 7.808, 22.881], [9.089, 6.257, 17.916], [5.619, 5.227, 21.771], [7.39, 3.571, 19.138], [3.88, 2.176, 17.472], [7.372, 8.817, 19.215], [2.135, 7.717, 19.412], [2.066, 0.881, 17.982], [4.079, 4.881, 17.442], [7.379, 9.057, 21.299], [8.846, 3.8, 14.591], [0.369, 6.336, 21.491], [9.12, 10.472, 21.784], [0.371, 9.058, 21.298], [0.353, 3.532, 19.117], [0.318, 4.849, 17.58], [9.123, 9.104, 23.261], [2.119, 9.106, 23.254], [7.369, 2.561, 22.876], [2.117, 3.859, 23.246], [5.662, 7.661, 19.523], [5.67, 6.274, 18.076], [9.118, 3.857, 23.252], [3.868, 1.088, 21.487], [7.342, 2.212, 17.496], [8.803, 0.597, 15.794], [9.051, 7.67, 19.398], [3.944, 7.378, 17.659], [3.882, 8.766, 19.226], [2.104, 6.318, 17.897], [3.87, 6.34, 21.483], [0.741, 10.543, 12.867], [5.616, 3.857, 23.242], [2.183, 4.973, 19.498], [2.117, 10.474, 21.78], [5.644, 0.941, 18.039], [2.124, 6.663, 23.3], [5.562, 4.977, 19.629], [7.371, 1.084, 21.492], [9.158, 4.948, 19.592], [2.14, 2.454, 19.32], [0.332, 10.146, 17.638], [2.118, 1.418, 23.302], [7.348, 5.006, 17.736], [0.366, 1.086, 21.493], [3.866, 3.814, 21.288], [5.618, 10.475, 21.78], [5.601, 2.473, 19.379], [5.62, 6.664, 23.299], [5.709, 10.204, 19.682], [7.374, 3.809, 21.29], [7.371, 6.337, 21.488], [9.1, 0.946, 17.854], [3.87, 3.598, 19.082], [3.867, 2.564, 22.872], [3.872, 7.81, 22.878], [9.119, 6.662, 23.304], [9.12, 5.224, 21.776], [0.35, 2.14, 17.481], [0.37, 7.809, 22.882], [5.585, 0.684, 15.89], [5.621, 9.106, 23.252], [2.035, 10.198, 19.647], [3.87, 9.062, 21.296], [5.616, 1.417, 23.3], [0.343, 8.805, 19.184], [7.272, 7.532, 17.489], [7.057, 9.284, 15.442], [7.29, 2.272, 14.925], [7.552, 5.326, 13.636], [4.127, 5.114, 15.068], [1.703, 7.133, 14.297], [0.316, 4.414, 15.263], [3.776, 2.732, 14.553], [0.402, 10.784, 14.957], [1.094, 2.431, 14.38], [0.365, 7.375, 17.737], [2.067, 6.131, 15.838], [7.296, 10.131, 17.666], [6.133, 4.262, 14.825], [2.722, 2.258, 12.208], [2.326, 4.57, 13.73], [8.396, 7.995, 14.06], [3.908, 1.362, 15.716], [0.088, 6.294, 13.711], [3.353, 7.476, 13.738]]}, "notes_on_the_results": {"known_limit": "Where our DFT code holds a lanthanide's 4f shell in the core, it uses pslibrary's PAW files with an added f projector. That projector was set by agreement with VASP, so a repeat in VASP isn't wholly independent. "}, "run_times": ["melt and quench of 2 cells with the learned potential PET-MAD, 64 runs (164 atoms): 3,313 to 5,301 s each on 4 vCPUs (AMD EPYC, Intel Xeon).", "r²SCAN relaxation in our DFT code, 128 runs (164 atoms): 157 to 1,051 s each on 16 vCPUs (AMD EPYC, Intel Xeon).", "HSE06 single point in our DFT code, 4 runs (164 atoms): 526 to 1,251 s each on 16 vCPUs (AMD EPYC, Intel Xeon)."]}